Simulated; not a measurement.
{"formula": "Sb2TeSe2", "space_group": "R3m", "property": "self-trapping of a carrier as a small polaron", "of": {"carrier": "electron"}, "method": {"name": "r²SCAN+rVV10 supercell at one k-point, searched from several distortions in PBEsol, with the carrier's self-interaction avoided by taking its energy from an orbital of the distorted, neutral cell and its forces from a run with a twentieth of it", "program": "VASP 6.6.1, with our DFT code for the permittivities", "known_error": "In 34 cases in oxides and halides, of which only three were free holes, it agreed with measurement on whether a carrier traps itself."}, "notes": ["A starting distortion around a single atom was calculated for Sb, and for no other element.", "Only a few of the crystal's bonds and sites were distorted, so a trap elsewhere isn't ruled out.", "The values leave out spin–orbit coupling.", "The remaining notes are on the crystal's structure and ground state.", "The ground state's two gaps alone don't show whether spin–orbit coupling has inverted the bands.", "Without spin–orbit coupling, a narrow gap in r²SCAN+rVV10 of a compound of Sb, Te, Hg or Tl can be too wide as well as too narrow.", "With spin–orbit coupling a gap in r²SCAN+rVV10 is usually too narrow, unless the bands are inverted, so it needn't be nearer the real one than the gap without."], "caution": "The crystal's structure or ground state is in some doubt; see the notes after the results.", "structure": {"cell": {"a": 4.116, "c": 29.679}, "sites": [["Sb", "3a", 0, 0, 0], ["Sb", "3a", 0, 0, 0.2097], ["Te", "3a", 0, 0, 0.3928], ["Se", "3a", 0, 0, 0.6041], ["Se", "3a", 0, 0, 0.8258]], "relaxed_in": "r²SCAN+rVV10", "starting_structure": "a calculated one from the Materials Project"}, "values": {"trapping_energy_eV": 0.0}, "ground_state": {"method": "r²SCAN+rVV10", "program": "our DFT code", "energy_above_hull_meV_per_atom": 9, "magnetic_order": "none"}, "notes_on_the_results": {"notes": ["The supercell has 50 atoms, and its images lie 10.9 Å apart. In that cell, at one mean-value k-point, away from Γ, VASP relaxed four starting distortions with PBEsol, in which none bound the electron, and then the likeliest of them with r²SCAN+rVV10. In r²SCAN+rVV10, at that k-point, the undistorted cell's lowest empty orbital is 63% on Sb, 22% on Se and 15% on Te, counting only what lies within spheres about the atoms, which would miss much of it if it is s-like.", "No self-trapped electron was found. From the likeliest starting structure it spread too far to count as localised in both functionals, even when the forces that it exerts on the atoms were artificially increased. So the trapping energy is given as 0. A large polaron, wider than the cell, isn't ruled out.", "The remaining notes are on the crystal's structure and ground state.", "Learned potentials relaxed some other structures of this formula and put them higher, and DFT didn't calculate them, so one may still be lower."]}, "run_times": {"this_property": ["Our DFT code, r²SCAN single point, 2 runs (5 atoms): 7 s (100 k-points) and 10 s (338 k-points) on 4 vCPUs (AMD EPYC).", "Our DFT code, r²SCAN single point with band energies, 3 runs (5 atoms, 200 k-points): from 10 s (bands at 10 k-points) to 17 s (bands at 104 k-points) on 4 vCPUs (AMD EPYC), summing to 38 s.", "Our DFT code, r²SCAN DFPT Γ-point phonons, permittivity and Born charges with their ground state (5 atoms, 338 k-points, 3,267-point k-mesh for the density and further k-points of its own for the field's response): 74 s on 16 vCPUs (AMD EPYC)."]}}